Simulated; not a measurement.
{"formula": "C10H22Cl4N2Pd", "space_group": "P2_1/c", "property": "band gap", "method": {"name": "HSE06, without phonons or spin–orbit coupling, but for the values that name the coupling", "program": "dft", "known_error": ""}, "notes": ["If this gap lies between the filled and the empty d levels of Pd, excitations within that shell can absorb light far below it.", "Coordinates of k are in the reciprocal axes of the conventional cell."], "values": {"band_gap_eV": 3.58, "gap_type": "indirect", "valence_top_at": "Γ", "conduction_bottom_at": "zone-boundary point k = (0, 0.5, 0)", "least_direct_gap_eV": 3.63, "least_direct_gap_at": "Γ", "band_gap_with_spin_orbit_eV": 3.5}, "structure": {"cell": {"a": 11.107, "b": 7.2, "c": 9.441, "beta": 91.68}, "sites": [["N", "4e", 0.1807, 0.0097, 0.5726], ["H", "4e", 0.099, 0.548, 0.0979], ["H", "4e", 0.1529, 0.5254, 0.8532], ["H", "4e", 0.1709, 0.1526, 0.5663], ["H", "4e", 0.2193, 0.7167, 0.9452], ["H", "4e", 0.2335, 0.022, 0.7871], ["H", "4e", 0.266, 0.6889, 0.1984], ["H", "4e", 0.3386, 0.1586, 0.3869], ["H", "4e", 0.3674, 0.5508, 0.7989], ["H", "4e", 0.3927, 0.185, 0.6575], ["H", "4e", 0.4457, 0.6915, 0.0238], ["H", "4e", 0.4525, -0.0105, 0.7471], ["Pd", "2a", 0, 0, 0], ["C", "4e", 0.2196, 0.5658, 0.934], ["C", "4e", 0.2679, 0.5376, 0.1902], ["C", "4e", 0.3434, 0.0074, 0.401], ["C", "4e", 0.393, 0.0326, 0.6589], ["C", "4e", 0.4378, 0.5391, 0.0169], ["Cl", "4e", 0.0155, 0.2227, 0.8247], ["Cl", "4e", 0.2024, 0.0439, 0.0622]], "relaxed_in": "r²SCAN+rVV10", "starting_structure": "a measured one from the Crystallography Open Database"}, "ground_state": {"method": "r²SCAN+rVV10", "program": "dft", "energy_above_hull_meV_per_atom": 67, "band_gap_eV": 2.18, "magnetic_order": "none"}, "notes_on_the_results": {"notes": ["The gap with spin–orbit coupling is HSE06's, less the 0.08 eV that the coupling takes from the gap in r²SCAN on this structure."]}, "run_times": {"this_property": ["HSE06 single point with band energies (78 atoms, 18 k-points, bands at 7 k-points): 54 s on 32 vCPUs (Intel Xeon).", "r²SCAN single point, 2 runs (78 atoms): 7 s (18 k-points) and 33 s (60 k-points) on 16 vCPUs.", "r²SCAN single point with band energies, 2 runs (78 atoms, 18 k-points): 11 s (bands at 30 k-points) and 52 s (bands at 60 k-points) on 16 vCPUs.", "r²SCAN+SOC single point with band energies (78 atoms, 18 k-points, with a search for the band edges over many further k-points): 65 s on 16 vCPUs (Intel Xeon).", "Together these used 74 vCPU-minutes.", "Of these, the runs added for a study of the band edges with spin–orbit coupling (methods run: r²SCAN, r²SCAN+SOC) used 45 vCPU-minutes.", "A calculation may also rest on runs that weren't added for it."]}}